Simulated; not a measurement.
{"formula": "YSc2In3Te6", "space_group": "C2/m", "property": "surface energy and work function", "of": {"face": "(0 0 1)", "termination": "half a plane of In, with 3 Te at 2.25 Å beneath it as cut"}, "method": {"name": "r²SCAN+rVV10 on a slab", "program": "dft", "known_error": "In our r²SCAN tests, work functions were 0.2 eV too low on average and up to 0.7 (37 faces of 16 crystals), and five elements' mean surface energies within 21% of measurement; compounds' are untested."}, "notes": ["The surface stress is rough: in our test on one face of a metal, it went from 0.8 to 1.9 N/m with the mesh and the thickness.", "The cut leaves half of one plane on each side, and a face that ends in a whole plane can have very different values.", "The cut breaks 19.1 In–Te (3.29 to 3.36 Å) bonds per nm², for the two new faces together.", "The slab is bare and stoichiometric. A learned potential (PET-OMat) chose its cut and starting positions, from which r²SCAN+rVV10 relaxed it. A reconstruction may have been missed, and no other thickness was tried.", "The values leave out spin–orbit coupling."], "caution": "Some of these results are doubtful; see the notes after them.", "structure": {"cell": {"a": 7.382, "b": 12.769, "c": 8.295, "beta": 107.23}, "sites": [["Y", "2a", 0, 0, 0], ["Sc", "4g", 0, 0.3327, 0], ["In", "2d", 0, 0.5, 0.5], ["In", "4h", 0, 0.162, 0.5], ["Te", "4i", 0.2748, 0, 0.788], ["Te", "8j", 0.2449, 0.1725, 0.217]], "relaxed_in": "r²SCAN+rVV10", "starting_structure": "a calculated one from the Alexandria database", "slab": {"atoms": 48, "thickness_A": 15.8, "surface_cell": {"a": 7.37, "b": 12.78, "gamma": 90.1}}}, "values": {"surface_energy_J_per_m2": 0.27, "work_function_eV": null, "tensile_surface_stress_averaged_over_directions_N_per_m": 0.3, "outer_atoms_move_out_from_slab_middle_A": {"In": -0.32}}, "ground_state": {"method": "r²SCAN+rVV10", "program": "dft", "energy_above_hull_meV_per_atom": 25, "magnetic_order": "none"}, "notes_on_the_results": {"notes": ["The crystal has next to no gap, but the slab has one of 0.39 eV, and its Fermi level is taken at the middle of that. So its levels are unreliable, and aren't given as values.", "The atoms of so soft a crystal can stay where the learned potential left them, with forces under the limit, so the outer atoms' moves are unsure."]}, "run_times": {"this_property": ["The learned potential PET-OMat, first guess at the structure, which DFT may not use (12 atoms): 11 s on 4 vCPUs (AMD EPYC).", "The learned potential PET-OMat, screening and relaxations of candidate slabs, 3 runs (at most 112 atoms): from 44 s (1 face) to 6.4 min (17 faces) on 16 vCPUs, summing to 8.0 min.", "r²SCAN+rVV10 relaxation in a fixed cell, 3 runs (48 atoms, cell with vacuum): from 45 s (12 k-points, 5 steps) to 1.7 min (15 k-points, 4 steps) on 16 vCPUs, summing to 4.1 min.", "r²SCAN+rVV10 single point, 6 runs: from 40 s (12 atoms, 630 k-points) to 3.9 min (48 atoms, 30 k-points, cell with vacuum) on 16 vCPUs, summing to 14 min.", "r²SCAN+rVV10 single point with band energies, 3 runs (48 atoms, cell with vacuum): from 74 s (30 k-points, bands at 14 k-points) to 3.0 min (30 k-points, bands at 12 k-points) on 16 vCPUs, summing to 6.1 min.", "Together these used 8.6 vCPU-hours.", "These runs were for 3 cuts of its faces together."]}}